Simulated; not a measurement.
{"formula": "Si2ON2", "space_group": "Cmc2_1", "property": "point defect", "of": {"defect": "C on Si's site"}, "method": {"name": "HSE06 supercell at one k-point, with the atoms relaxed from where r²SCAN left them after a search in PBEsol, and corrected for its size, with r²SCAN's changes of energy in a larger supercell of 160 atoms", "program": "VASP 6.6.1, with our DFT code for the band gap and the permittivities, and pydefect 0.10.1 for the correction", "known_error": "This sort of defect wasn't checked systematically, but donors' levels deeper than 0.1 eV were 0.3 eV from measured ones on average, and anion vacancies' 0.5 eV; it binds localised holes less deeply than our study in r²SCAN, by up to 2 eV in the widest gaps; those tests had no larger supercell and no relaxation in the hybrid. This method failed a later check on impurities of many sorts, though it would have passed without the cases in Ge. It missed 11 of 52 measured levels, and we allowed at most a fifth. With each missed one put at a band edge, it was off by 17% of the gap on average, and a guess of mid-gap by 24%. That leaves out 54 more, which it hadn't settled or hadn't been run for. Of the 33 in hosts other than Ge it missed 2, and was off by 9%, against that guess's 24%."}, "notes": ["Charges from +2 to −2 were calculated, in a supercell of 80 atoms whose images lie 10.5 Å apart. There, at one mean-value k-point, away from Γ, VASP relaxed 35 defect structures with PBEsol, and then, with r²SCAN, the best at each charge that the defect held. A relaxation stops, often at its first step in the second functional, once it is predicted to gain under 4 meV more in the first or 8 meV in the second, and that gain is counted. One that runs out of steps may have up to 50 meV left. The size correction (after Kumagai and Oba) uses a static permittivity of 5.3 to 6.4 by axis.", "An electron that might trap itself beside it wasn't sought.", "The remaining notes are on the crystal's structure and ground state.", "The gap in r²SCAN is typically 20 to 30% too narrow, by our tests."], "caution": "Some of these results are doubtful; see the notes after them.", "structure": {"cell": {"a": 8.885, "b": 5.501, "c": 4.856}, "sites": [["Si", "8b", 0.1768, 0.1506, 0], ["O", "4a", 0, 0.2108, 0.0513], ["N", "8b", 0.2183, 0.1241, 0.6552]], "relaxed_in": "r²SCAN", "starting_structure": "a measured one from the Crystallography Open Database"}, "values": {"stable_charges": null, "transition_levels": null}, "ground_state": {"method": "r²SCAN", "program": "our DFT code", "energy_above_hull_meV_per_atom": 0, "magnetic_order": "none"}, "notes_on_the_results": {"notes": ["VASP then relaxed the perfect cell and six of the defect's structures in HSE06, on the same lattice. The perfect cell's atoms moved by up to 0.03 Å, which gained 0.02 eV, and the defect's structures were given the same moves beforehand. The valence-band top is the perfect cell's highest level, moved by r²SCAN's step from its k-point to the true top. The gap of 6.59 eV is HSE06's by our DFT code on r²SCAN's structure, less the 0.02 eV by which relaxing narrowed it at the cell's k-point.", "With r²SCAN, VASP also relaxed the states that are stable or nearly so in a larger supercell, of 160 atoms whose images lie 13.2 Å apart, and corrected them likewise. That changed their energies by −0.11 eV at +1, −0.11 eV at 0, −0.07 eV at −1 and −0.11 eV at −2. HSE06 wasn't run in that cell, and its energies at those charges are given the same changes.", "Its levels in HSE06 aren't settled, since the study in r²SCAN, with self-interaction taken out, traps a hole on it, and the hybrid binds it less than that study does, and by under 0.6 eV if at all, starting from a structure from that study.", "Counting from the valence-band top, the study from r²SCAN's energies, in HSE06's gap of 6.61 eV on r²SCAN's structure, has (+1/0) at 0.54 eV; (0/−2) at 5.23 eV. That study's energy at a charge of +1 isn't plain r²SCAN's, whose self-interaction tends to spread a carrier. The trapped hole's energy is taken from its orbital, as calculated in the same structure without that carrier.", "These further numbers aren't settled. By HSE06's own states, at +2, +1, 0, −1 and −2, (+1/0) lies 0.00 eV inside the valence band, and (0/−2) lies 1.35 eV below the conduction-band bottom.", "The functionals r²SCAN and DD-RSH-CAM agree that this defect can turn positive (a donor level) or negative (an acceptor level), but not on its charges: in r²SCAN it is stable at a charge of +1, 0 and −2; in DD-RSH-CAM at +2, 0 and −2. A level counts here however deep it is, and needn't dope the crystal. Further charges may be stable in DD-RSH-CAM. The defect has no settled list of charges in HSE06. The one level that can be compared is (0/−2): r²SCAN and DD-RSH-CAM put it 79% and 77% of the way up their gaps, and differ by 2% of the gap. Levels that aren't settled in HSE06 are left out of this comparison, and the functionals may differ more on those. These results aren't independent: each hybrid starts from r²SCAN's structures and spins and tries no other charge, and r²SCAN takes HSE06's band edges.", "Across a series of dopants on Si's site in this crystal, r²SCAN, HSE06 and DD-RSH-CAM mostly agree on the trend of the levels that all three give as values. Among 9 dopants, 36 pairs of those levels have the same charges and lie at least 5% of the gap apart in some functional, and all three put 34 of these pairs in the same order. That leaves out any level that one of them doesn't settle, on which they may agree less. On whether a dopant can turn positive, negative, both or neither anywhere in the gap, they agree for 6 of the 7 whose stable charges all three give."]}, "run_times": {"this_property": ["Our DFT code, r²SCAN single point (10 atoms, 72 k-points): 4 s on 4 vCPUs (AMD EPYC).", "Our DFT code, HSE06 single point with band energies (10 atoms, 60 k-points, bands at 2 k-points): 28 s on 16 vCPUs (AMD EPYC).", "Our DFT code, r²SCAN single point with band energies (10 atoms, 180 k-points, bands at 4 k-points): 5 s on 4 vCPUs (AMD EPYC).", "Our DFT code, r²SCAN DFPT Γ-point phonons, permittivity and Born charges with their ground state (10 atoms, 72 k-points, further k-points of its own for the field's response): 14 s on 16 vCPUs (AMD EPYC).", "pydefect, finite-size charge corrections, 47 runs: 2 to 4 s each on 4 vCPUs, summing to 1.7 min.", "Its runs, timed or not, include those on the perfect crystal, and the semilocal search for the defect's structures."]}}